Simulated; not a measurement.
{"formula": "Nd2TeS2", "space_group": "P-3m1", "property": "surface energy and band edges", "of": {"face": "(0 0 0 1)", "termination": "S, with Nd at 0.76 Å beneath it as cut"}, "method": {"name": "r²SCAN+rVV10 on a slab, with HSE06 for the band edges that are marked so", "program": "our DFT code", "known_error": "In our tests on ten faces, ionisation energies were on average 0.4 eV off in HSE06 and 0.8 in r²SCAN, and up to 1.1 and 1.7 too low (MgO), and seven faces' affinities 0.3 and 0.4 eV off on average, and up to 0.9 and 1.2; the surface energy is untested."}, "notes": ["The cut breaks 10.8 Nd–S (2.86 Å) bonds per nm², for the two new faces together.", "The band edges leave out the 4f levels of Nd, which may really lie in the gap and set the ionisation energy or the affinity.", "The slab is bare and stoichiometric. A learned potential (PET-OMat) chose its cut and starting positions, from which r²SCAN+rVV10 relaxed it, with its middle held. A reconstruction may have been missed.", "The values leave out spin–orbit coupling.", "The remaining notes are on the crystal's structure and ground state.", "Nd is calculated as trivalent, with its 4f electrons held in the core, so their moment and levels are left out. Its PAW file is pslibrary's, regenerated with an added f projector that was set by agreement with VASP.", "The gap in r²SCAN+rVV10 is typically 20 to 30% too narrow, by our tests.", "The ground state's values with spin–orbit coupling are our DFT code's without it, plus the changes that VASP finds in r²SCAN, since our DFT code can't add it with our PAW files that hold 4f electrons in the core."], "values": {"surface_energy_J_per_m2": 0.62, "ionisation_energy_eV": 5.91, "electron_affinity_eV": 4.05, "ionisation_energy_hse06_eV": 6.16, "electron_affinity_hse06_eV": 3.79, "gap_at_face_eV": 1.86, "tensile_surface_stress_averaged_over_directions_N_per_m": 2.9, "outer_atoms_move_out_from_slab_middle_A": {"S": 0.13}}, "structure": {"cell": {"a": 4.629, "c": 7.744}, "sites": [["Nd", "2d", "1/3", "2/3", 0.2662], ["Te", "1a", 0, 0, 0], ["S", "2d", "1/3", "2/3", 0.6353]], "relaxed_in": "r²SCAN+rVV10", "starting_structure": "a measured one from the Crystallography Open Database", "slab": {"atoms": 15, "thickness_A": 23.2, "surface_cell": {"a": 4.63, "b": 4.63, "gamma": 120.0}}}, "ground_state": {"method": "r²SCAN+rVV10", "program": "our DFT code", "energy_above_hull_meV_per_atom": 2, "magnetic_order_without_4f_moments": "none"}, "run_times": {"this_property": ["The learned potential PET-OMat, first guess at the structure, which DFT may not use (5 atoms): 8 s on 4 vCPUs (AMD EPYC).", "The learned potential PET-OMat, screening and relaxations of candidate slabs, 3 runs (at most 128 atoms): from 16 s (1 face) to 2.6 min (12 faces) on 16 vCPUs (AMD EPYC), summing to 3.5 min.", "Our DFT code, r²SCAN+rVV10 relaxation in a fixed cell, 3 runs (cell with vacuum, 4 steps): from 38 s (40 atoms, 6 k-points) to 55 s (20 atoms, 8 k-points) on 16 vCPUs (Intel Xeon), summing to 2.4 min.", "Our DFT code, r²SCAN+rVV10 relaxation in a fixed cell (30 atoms, 8 k-points, cell with vacuum, 5 steps): 4 s on one H100 GPU.", "Our DFT code, r²SCAN+rVV10 relaxation in a fixed cell, 2 runs (16 k-points, cell with vacuum): 10 s (10 atoms, 4 steps) and 10 s (15 atoms, 2 steps) on 4 vCPUs.", "Our DFT code, r²SCAN+rVV10 single point, 8 runs: from 5 s (5 atoms, 105 k-points) to 1.9 min (30 atoms, 15 k-points, cell with vacuum) on 4 vCPUs, summing to 3.9 min.", "Our DFT code, r²SCAN+rVV10 single point, 4 runs (cell with vacuum): from 4 s (15 atoms, 25 k-points) to 22 s (60 atoms, 9 k-points) on 16 vCPUs, summing to 60 s.", "Our DFT code, r²SCAN+rVV10 single point with band energies, 3 runs (cell with vacuum): from 10 s (15 atoms, 25 k-points, bands at 12 k-points) to 70 s (60 atoms, 9 k-points, bands at 14 k-points) on 16 vCPUs (Intel Xeon), summing to 2.2 min.", "Our DFT code, r²SCAN+rVV10 single point with band energies (5 atoms, 75 k-points, bands at 1 k-point): 6 s on 4 vCPUs (Intel Xeon 6975P-C).", "Our DFT code, HSE06 single point with band energies (5 atoms, 75 k-points, bands at 1 k-point): 32 s on 16 vCPUs (AMD EPYC).", "Our DFT code, HSE06 single point, 3 runs (cell with vacuum): from 16 s (10 atoms, 9 k-points) to 32 min (40 atoms, 4 k-points) on 16 vCPUs, summing to 40 min.", "Together these used 14 vCPU-hours and 4 s of an H100.", "These runs were for 3 cuts of its faces together."]}}